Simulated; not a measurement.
{"formula": "Ti2CoIr2CuIn2", "space_group": "P-4m2", "property": "magnetic ground state among collinear orders", "method": {"name": "r²SCAN", "program": "dft", "known_error": "On metals of V to Ni other than oxides and halides in our tests, it told rightly whether a magnet has a net moment or is an antiferromagnet in 82 of 96, made strong magnets' net moments 14% too large on average, and gave moments to 13 of 22 that have no magnetic order. Its competing phases and elements may have used any of our builds. Put on one zero, their energies agreed within 0.13 meV per atom in nine of ten, but about one magnetic run in fifty ended in another state."}, "notes": ["The moments are spins alone, and a site's is that within a sphere whose radius is about 0.4 of its atom's shortest bond.", "A label such as Ir2 counts that element's sites, in the structure's order.", "The values with spin–orbit coupling rest on a further run, with no atom moved and the spins started along c. All the others leave it out.", "r²SCAN puts the magnetic metals Cr, Fe and Co too low in energy beside many of their compounds, so one that has been made can seem unstable, most of all where that element is among its competing phases.", "Plain r²SCAN's moments in the antiferromagnetic metals that we tested were about right where the measured ones are large, but 1 to 2 μB too high where those are about 2 μB or less. Plain r²SCAN also gives moments, small or large, to many metals that have no magnetic order."], "caution": "Some of these results are doubtful; see the notes after them.", "values": {"magnetic_order": "antiferromagnetic", "kind_of_order_is_decided_in_this_method": true, "net_moment_μB_per_formula_unit": 0.0, "site_moments_μB": {"Co": [1.66, -1.66], "Ir2": [0.12, -0.12]}, "with_spin_orbit": {"sizes_of_spin_moments_μB": {"Co": 1.67}}, "without_it_on_the_same_k_points": {"sizes_of_spin_moments_μB": {"Co": 1.67}}, "list_of_orders": [{"order": "the ground state's order (spins opposed in all of the Co–Co pairs at 4.42 Å and none at 6.28 Å)", "energy_meV_per_magnetic_atom": -19.7}, {"order": "parallel spins", "energy_meV_per_magnetic_atom": 0}, {"order": "spins opposed in all of the Co–Co pairs at 4.42 Å and all at 6.28 Å", "energy_meV_per_magnetic_atom": 39}, {"order": "spins opposed in none of the Co–Co pairs at 4.42 Å and all at 6.28 Å", "energy_meV_per_magnetic_atom": 46}]}, "structure": {"cell": {"a": 4.416, "c": 6.28}, "sites": [["Ti", "2g", 0, 0.5, 0.2432], ["Co", "1a", 0, 0, 0], ["Ir", "1b", 0.5, 0.5, 0], ["Ir", "1d", 0, 0, 0.5], ["Cu", "1c", 0.5, 0.5, 0.5], ["In", "2g", 0, 0.5, 0.7489]], "relaxed_in": "r²SCAN", "starting_structure": "a calculated one from the Open Quantum Materials Database"}, "ground_state": {"method": "r²SCAN", "program": "dft", "energy_above_hull_meV_per_atom": 54}, "notes_on_the_results": {"notes": ["By their coarse meshes of k-points, the list's energies can be several meV off.", "Spins are opposed in all of the Co–Co pairs at 4.42 Å and in none at 6.25 Å. The spins form alternating (110) layers, 3.1 Å apart.", "This is the lowest state found from seven collinear starts. The list's distances and energies, per Co, are from rougher runs with fewer k-points, on the structure relaxed from parallel spins. With the full k-points, and relaxed only where that promised a gain, this state lies 23 meV per Co below parallel spins. Relaxing this order promised next to no gain, so its structure is the one to which the parallel start relaxed. The list leaves out further states, from +74 up."]}}